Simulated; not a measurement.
{"property": "capture of carriers at a defect's level", "host": "bixbyite In₂O₃", "formula": "In2O3", "space_group": "Ia-3", "defect": "Hg on a site of In", "symbol": "Hg_In", "level": "(+1/0)", "lies_on": "site 2 of In's 2 kinds (6 O at a mean 2.19 Å in the crystal)", "series": ["Capture at the levels of Hg_In in bixbyite In₂O₃", "Capture at the (+1/0) level of Hg_In in bixbyite In₂O₃, alone and with a neighbouring defect", "Capture at the (+1/0) level of defects on a site of In in bixbyite In₂O₃", "Capture at the (+1/0) level of Hg on a cation's site, in several hosts"], "method": "Every value is calculated by DFT, and not measured, in our plane-wave PAW DFT code. Each is under its method's name: the screened hybrid HSE06; DD-r²SCAN, which is r²SCAN with a share of 1/ε∞ = 0.232 of unscreened exact exchange; the middle-range hybrid HISS; or plain r²SCAN, whose gap is too narrow. The cell has 160 sites, on r²SCAN's lattice, with one mean-value k-point and smooth cutoffs centred on 510 eV (HSE06 and HISS) and 540 eV (DD-r²SCAN and r²SCAN). Each charge's start came from a search of many sites, shapes and spins in r²SCAN and HSE06. HSE06 relaxed those starts. To find two states that a downhill path joins, one charge's structure is then given the other charge and relaxed. Each method relaxed both states at those spins, and followed each along the line through the minima, with closed shells kept unpolarised. Lower electronic states were searched for at both minima's structures, and not at the other points. The points take a looser SCF tolerance than the default, which moved a test's energy by under 0.2 meV. Where the carrier leaves its orbital on the defect, the difference of the two curves is extended as a straight line. Levels have Kumagai and Oba's correction (Phys. Rev. B 89, 195205), and count from that method's own band edges. The ions beyond the cell are added, as a second vibration that a point charge displaces, to the relaxation energies, Huang–Rhys factors, light, barriers and cross-sections. Cross-sections follow Alkauskas, Yan and Van de Walle (Phys. Rev. B 90, 075202), on each method's anharmonic curves. All take HSE06's electron–phonon coupling with the bands within 26 meV of the edge, uncorrected for the cell's charge, and a point charge's Sommerfeld factor at HSE06's harmonic mean mass. That analysis is by our own code. There is no spin–orbit coupling, dispersion term, vibrational entropy or narrowing of the gap by vibrations.", "lab_check": {"result": "This kind missed most of the marks that were set before it was compared with measurements. Only its levels passed. The figures are HSE06's, mostly for Si, Ge and GaN, and no gate oxide or silicon nitride was checked.", "levels": "Passed in HSE06 and DD-r²SCAN, and missed in the other two. 55 of 57 were found, and missed by 0.13 eV on average (10% of the gap), and by up to 0.67. DD-r²SCAN's missed by 0.13, HISS's by 0.18 and r²SCAN's by 0.28. Differences within a host missed by 0.14 eV, which is 90% of their mean size, though those over 0.2 eV had the right sign in 93% of pairs. The only three in oxides (Ga₂O₃ and ZnO) were all about 0.4 eV too shallow (34 to 71% of their depth). HSE06's gaps of GaN and AlN are 8% too narrow, and the other hybrids' 5 to 16% too wide. Oxides' gaps may be further off.", "relaxation_energies": "Missed. 20 were too large by 0.17 eV on average (53% of the measured mean), as an offset and not a factor, and the other hybrids' were larger still. In GaN about 0.07 eV of that comes from how the measured ones are defined. Changes within a host were good to 28%, and those over 0.1 eV had the right sign in 96% of pairs. Ten phonon energies were 37% too low, largely as they leave out the ions beyond the cell.", "light": "Missed. All 16 energies were too low, by 0.45 eV on average (17%; DD-r²SCAN's missed by 12% and HISS's by 11%) and by up to 1.3 in ZnO, though changes over 0.2 eV within a host all had the right sign. Ten widths in GaN were within 11% on average, but their order was unreliable.", "cross_sections": "Missed badly. 30 of 44 got a value. The 16 that release under three times their relaxation energy were off by a median factor of 10, and by up to 10⁵. The other 14 were off by a median factor of about 6,000, and by up to 10¹⁰ or more, nearly all too low, as were all 7 at attractive centres.", "barriers": "Missed. The cross-sections' own had a value for only 11, which missed by 0.02 eV on average, or as much as their size. Of the 16 classical barriers on the curves, 8 were under 0.1 eV, and the rest were 0.12 to 2.3 eV. So a high barrier or a small cross-section here doesn't show that the real capture is slow."}, "known_error": "A random sample, of 69 levels of 25 defects, was repeated in HSE06 in a cell about twice as large, at one k-point. In gaps over 2 eV the levels moved by 0.3% of the gap on average, the relaxation energies by 1.5% of their mean and the barriers by 5% of theirs. In narrower gaps those were 1.3%, 7% and 27%, the last mostly in a few cases. Cross-sections typically moved under twofold, but at worst by over 10⁵ (in Ge). By the later, fuller set of those repeats, about one in nine distances between the minima, and one in seven Huang–Rhys factors, moved by 10% or more. Searching 26 crossings in all coordinates changed their barriers by about 20% of their mean, and lowered 5 by over 0.1 eV. In a small cell, VASP's HSE06 repeated 172 sums of the two relaxation energies to 0.3% of their mean in the wider gaps, and to 0.5% in the narrower. In one more it ended in another electronic state, and was 55% higher. A barrier that rests on an extended curve is rough. Searching 47 defects again, with three times the random moves, found a state that was over 0.1 eV lower at 5 of their 154 stable charges (3%), all in oxides.", "definitions": "Q is the mass-weighted distance along the straight line from the higher charge's minimum (x = 0) to the lower's (x = 1). A charge's relaxation energy is its energy at the other's structure above its own minimum. Its phonon energy is from the cell's curvature along Q about that minimum, and its Huang–Rhys factor counts the phonons in its relaxation. A barrier on the curves is the least classical energy at which the two states meet, with the carrier at its band's edge. Tunnelling or a crossing off the line can make a real activation energy far lower, and a repulsive centre's field adds to it. Marcus's is (released − λ)²/4λ, for the mean relaxation energy λ, where the two are within twofold. A capture is inverted if it releases more than the final charge's relaxation energy. Light's energies are vertical ones, between the level and that band's edge. They're given where they lie in the gap and both charges keep the carrier on the defect, and don't show that it glows. A width is at half height, for a Gaussian. It takes one vibration along the line for all those in the cell, and so is narrower than they would give wherever soft and stiff ones both take part. A cross-section is for direct capture by many phonons alone, into one final structure, and is the coefficient over √(3kT/m), with the density-of-states mass. It leaves out capture through excited or hydrogen-like states, other vibrations, Auger capture and light, so a real one can be far larger. The carrier is taken to be in its band, though many oxides trap holes by themselves. A host's atom between the sites, with an empty site beside it, has sometimes just swung aside by about 1 Å, with its bonds whole. A small v is a vacancy.", "notes_with_values_in_HSE06_unless_they_name_another_method": ["In this host HSE06 traps a hole with no defect, about 0.12 eV from its band's edge. So a defect binds one only by as much as its level is deeper than that.", "Some of these results are doubtful; see the notes after them."], "band_gap_eV": {"HSE06": 2.6, "DD-r²SCAN": 3.52, "HISS": 3.55, "r²SCAN": 1.67}, "level_above_valence_band_eV": {"HSE06": 0.88, "DD-r²SCAN": 1.23, "HISS": 1.24, "r²SCAN": 0.37}, "distance_between_the_minima_u½Å": {"HSE06": 2.1, "DD-r²SCAN": 2.12, "HISS": 2.19, "r²SCAN": 1.86}, "longest_move_of_an_atom_Å": {"HSE06": 0.18, "DD-r²SCAN": 0.18, "HISS": 0.19, "r²SCAN": 0.16}, "part_of_each_relaxation_energy_from_ions_beyond_the_cell_eV": 0.22, "states": [{"charge": 1, "net_spin_μB": 0, "structure_in_HSE06": "One Hg lies on a 6-fold site of In, with 6 O at 1.99 to 2.50 Å.", "relaxation_energy_eV": {"HSE06": 0.83, "DD-r²SCAN": 0.89, "HISS": 1.02, "r²SCAN": 0.55}, "phonon_energy_meV": {"HSE06": 38, "DD-r²SCAN": 39, "HISS": 42, "r²SCAN": 33}, "Huang_Rhys_factor": {"HSE06": 19.0, "DD-r²SCAN": 20.0, "HISS": 22.0, "r²SCAN": 13.0}}, {"charge": 0, "net_spin_μB": 1, "structure_in_HSE06": "One Hg lies on a 6-fold site of In, with 6 O at 2.12 to 2.46 Å.", "relaxation_energy_eV": {"HSE06": 1.03, "DD-r²SCAN": 1.09, "HISS": 1.21, "r²SCAN": 0.78}, "phonon_energy_meV": {"HSE06": 36, "DD-r²SCAN": 37, "HISS": 38, "r²SCAN": 35}, "Huang_Rhys_factor": {"HSE06": 25.0, "DD-r²SCAN": 26.0, "HISS": 29.0, "r²SCAN": 19.0}}], "electron_capture": {"reaction": "Hg_In(+1) + e⁻ → Hg_In(0)", "centre": "attractive", "energy_released_eV": {"HSE06": 1.72, "DD-r²SCAN": 2.29, "HISS": 2.31, "r²SCAN": 1.3}, "barrier_rests_on_an_extended_curve_in": "DD-r²SCAN", "barrier_on_the_curves_eV": {"r²SCAN": 0.06}, "Marcus's_barrier_eV": {"HSE06": 0.17, "DD-r²SCAN": 0.43, "HISS": 0.32, "r²SCAN": 0.15}, "emitted_light_eV": {"HSE06": 0.69, "DD-r²SCAN": 1.2, "HISS": 1.09, "r²SCAN": 0.52}, "its_width_at_0_K_eV": {"HSE06": 0.54, "DD-r²SCAN": 0.56, "HISS": 0.59}, "absorbed_light_that_frees_the_carrier_eV": {"HSE06": 2.55, "DD-r²SCAN": 3.18, "HISS": 3.32}, "doubts_on_the_cross_section": "The coupling along the line is very weak, as it is where symmetry forbids it, so other vibrations, or a band just past the edge, may carry the capture. With the coupling at Hg_In(+1) instead, HSE06 gives 1.2e-19 cm². An attractive centre often captures much faster through its hydrogen-like states.", "direct_multiphonon_cross_section_at_300_K_cm²": {"HSE06": 1.6e-21, "DD-r²SCAN": 2e-23, "HISS": 9.5e-23, "r²SCAN": 3.2e-21}, "its_range_among_the_hybrids_in_decades": 1.9, "in_HSE06": {"coupling_eV_per_u½Å": 0.0, "coupling_taken_at": "Hg_In(0)", "Sommerfeld_factor_at_300_K": 7.3, "coefficient_at_300_K_cm³_per_s": 3.9e-14, "cross_section_cm²": {"150 K": 1.6e-21, "450 K": 1.8e-21}, "its_activation_energy_near_300_K_eV": 0.01}}, "hole_capture": {"reaction": "Hg_In(0) + h⁺ → Hg_In(+1)", "centre": "neutral", "energy_released_eV": {"HSE06": 0.88, "DD-r²SCAN": 1.23, "HISS": 1.24, "r²SCAN": 0.37}, "barrier_on_the_curves_eV": {"HSE06": 0.0, "DD-r²SCAN": 0.05, "HISS": 0.02, "r²SCAN": 0.02}, "Marcus's_barrier_eV": {"HSE06": 0.0, "DD-r²SCAN": 0.01, "HISS": 0.0, "r²SCAN": 0.03}, "emitted_light_eV": {"HSE06": 0.06, "DD-r²SCAN": 0.34, "HISS": 0.22}, "absorbed_light_that_frees_the_carrier_eV": {"HSE06": 1.91, "DD-r²SCAN": 2.32, "HISS": 2.45, "r²SCAN": 1.15}, "direct_multiphonon_cross_section_at_300_K_cm²": {"HSE06": 3.3e-15, "DD-r²SCAN": 1.1e-15, "HISS": 2.3e-15, "r²SCAN": 1.4e-15}, "its_range_among_the_hybrids_in_decades": 0.5, "in_HSE06": {"coupling_eV_per_u½Å": 0.0098, "coupling_taken_at": "Hg_In(+1)", "Sommerfeld_factor_at_300_K": 1.0, "coefficient_at_300_K_cm³_per_s": 1.7e-08, "cross_section_cm²": {"150 K": 5.1e-15, "450 K": 2.5e-15}, "its_activation_energy_near_300_K_eV": -0.02}}, "agreement_between_methods": {"the_level_lies": {"in the gap's lower half": "HSE06, DD-r²SCAN, HISS and r²SCAN"}, "the_lower_barrier_on_the_curves_is": {"the hole's": "HSE06, DD-r²SCAN and HISS", "neither, within 0.05 eV or both too high": "r²SCAN"}, "the_electron's_capture_is": {"inverted": "HSE06, DD-r²SCAN, HISS and r²SCAN"}, "the_hole's_capture_is": {"inverted": "HSE06, DD-r²SCAN and HISS", "not inverted": "r²SCAN"}, "range_of_λ_among_the_hybrids_as_percent_of_its_mean": 18}, "atoms_in_HSE06": {"orbital_that_takes_the_carrier": "By Löwdin's projections at x = 0.5 and one k-point, which can make like atoms differ, it has 21% on Hg1 (mostly d), 17% on O1 (mostly p), 17% on O2 (mostly p), 15% on O3 (mostly p) and 15% on O4 (mostly p), and 2% on the half of the atoms that is furthest from the defect.", "bonds_and_near_distances_that_change_most_Å_from_+1_to_0": ["O1–O2 2.85 → 3.03", "O4–Hg1 2.079 → 2.238", "O3–Hg1 2.078 → 2.236", "O1–Hg1 1.990 → 2.118", "O2–Hg1 1.991 → 2.118", "In2–O2 2.279 → 2.191", "O1–In1 2.279 → 2.191"], "columns": "atom | place at x = 0, in Å from the defect's middle | move to x = 1, in Å | moments at x = 0 and 1, in μB | Bader charges likewise", "nearest_atoms": ["Hg1 | 0.00 0.00 0.00 | 0.00 0.00 -0.03 | 0.00 0.22 | 1.50 1.28", "O1 | -0.95 1.06 1.39 | -0.05 0.07 0.06 | 0.00 0.20 | -1.07 -1.15", "O2 | 0.95 -1.07 1.39 | 0.05 -0.07 0.06 | 0.00 0.20 | -1.07 -1.15", "O3 | 1.26 -1.07 -1.25 | 0.14 -0.10 -0.07 | 0.00 0.16 | -1.10 -1.19", "O4 | -1.26 1.07 -1.25 | -0.14 0.10 -0.07 | 0.00 0.16 | -1.10 -1.19", "O5 | 1.47 1.74 -1.02 | -0.02 -0.03 0.00 | 0.00 -0.01 | -1.29 -1.28", "O6 | -1.48 -1.74 -1.02 | 0.02 0.03 0.00 | 0.00 -0.01 | -1.29 -1.28", "In1 | 0.03 2.57 2.79 | -0.02 -0.01 -0.01 | 0.00 0.00 | 1.98 1.98", "In2 | -0.03 -2.58 2.79 | 0.02 0.01 -0.01 | 0.00 0.00 | 1.98 1.98"]}, "curves_in_HSE06": {"columns": "x | Q in u½Å | the cell's energy in eV above its own minimum, of Hg_In(+1) | of Hg_In(0). Brackets mark a point that the curve leaves out, as one charge's electrons are changing their state there or before it, and a dash one that wasn't obtained.", "points": ["-1.55 | -3.26 | 2.637 | –", "-1.19 | -2.50 | 1.432 | –", "-0.83 | -1.73 | 0.631 | (2.805)", "-0.45 | -0.94 | 0.169 | 1.809", "0.00 | 0.00 | 0.000 | 0.808", "0.25 | 0.52 | 0.045 | 0.438", "0.50 | 1.05 | 0.172 | 0.187", "0.75 | 1.57 | 0.363 | 0.045", "1.00 | 2.10 | 0.605 | 0.000", "1.44 | 3.02 | 1.102 | 0.125", "1.97 | 4.13 | (1.740) | 0.573", "2.55 | 5.36 | (2.450) | 1.360", "3.24 | 6.81 | – | 2.428"]}, "host_crystal": {"primitive_cell_Å": ["5.0785 5.0785 5.0785", "5.0785 -5.0785 -5.0785", "-5.0785 5.0785 -5.0785"], "supercell_matrix": [[-1, 1, 0], [-1, -1, -2], [-1, -2, -1]], "nearest_image_Å": 14.4, "means_over_directions_in_r²SCAN": {"optical_permittivity": 4.31, "static_permittivity": 10.5, "mean_longitudinal_optical_phonon_meV": 70}, "masses_of_one_band_and_valley_in_HSE06": {"electron": {"density_of_states": 0.22, "harmonic_mean": 0.22}, "hole": {"density_of_states": 5.0, "harmonic_mean": 4.4}}}, "notes_on_the_results": {"notes_with_values_in_HSE06_unless_they_name_another_method": ["At the other charge's structure Hg_In(+1) has a lower electronic state than the one whose values are given: by 0.07 eV in DD-r²SCAN (net spin 0 μB) and 0.06 eV in HISS (net spin 0 μB)."]}, "run_times": ["HSE06 relaxation and search for lower electronic states in our DFT code, 3 runs (160 atoms): 23 to 28 s each on one H100.", "HSE06 in our DFT code: both charges' relaxations, the points of both curves, and the searches for lower electronic states (160 atoms): 211 s on one H100.", "HSE06 relaxation of the perfect supercell, and band edges in the primitive cell, in our DFT code (160 atoms): 18 s on one H200.", "HSE06 electron–phonon couplings with the band edges in our DFT code (160 atoms): 241 s on one H100.", "DD-r²SCAN in our DFT code: both charges' relaxations, the points of both curves, and the searches for lower electronic states (160 atoms): 267 s on one H100.", "DD-r²SCAN relaxation of the perfect supercell, and band edges in the primitive cell, in our DFT code (160 atoms): 17 s on one H100.", "HISS in our DFT code: both charges' relaxations, the points of both curves, and the searches for lower electronic states (160 atoms): 374 s on one H100.", "HISS relaxation of the perfect supercell, and band edges in the primitive cell, in our DFT code (160 atoms): 38 s on one H200.", "r²SCAN in our DFT code: both charges' relaxations, the points of both curves, and the searches for lower electronic states (160 atoms): 1,021 s on 32 vCPUs (Intel Xeon 6975P-C).", "r²SCAN relaxation of the perfect supercell, and band edges in the primitive cell, in our DFT code (160 atoms): 28 s on 32 vCPUs (AMD EPYC)."]}